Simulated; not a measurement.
{"property": "hyperfine couplings of a paramagnetic defect, as ESR and ENDOR would see them", "host": "diamond", "formula": "C", "defect": "F on a site of C", "symbol": "F_C", "charge": 0, "spin_S": "3/2", "method": "Every coupling is calculated by DFT, and not measured, in the plane-wave PAW program VASP 6.6.1 (a patched build), with the tensors as in Szász, Hornos, Marsman and Gali (Phys. Rev. B 88, 075202). Each is under its method's name: the screened hybrid HSE06; DD-PBE0, an unscreened hybrid with a share of 1/ε∞ = 0.173 of exact exchange (with ε∞ from r²SCAN in our DFT code); the meta-GGA r²SCAN; or the GGA PBEsol. With less exact exchange a trapped carrier tends to spread further. The cell has 216 sites, on r²SCAN's lattice from our DFT code, with the Γ point alone, a cutoff of 400 eV and the PAW files C and F. The starting structure and the spin came from an earlier search over sites, shapes and spins, in r²SCAN and HSE06 in our DFT code. HSE06 relaxed it at that spin, aiming at forces under 0.05 eV/Å. Each method was then made self-consistent at that one structure and spin, from HSE06's orbitals. The contact term includes VASP's perturbative term for the core's polarisation at C and F, which VASP finds with a GGA's potential in every method. The calculation is scalar-relativistic, with no spin–orbit coupling, and so has no g shift and no orbital term. It has no vibrations either. Nuclear spins, moments and abundances are from EasySpin's table, after Stone (IAEA INDC(NDS)-0658 and 0650).", "lab_check": "For nuclei other than transition-metal guests' own, the method passed its check against 73 measured couplings of 45 centres: HSE06's median error in a coupling's size was 7%, with 65 within 30%. DD-PBE0's was 7%, r²SCAN's 10% and PBEsol's 19%. HSE06's median error in 16 measured quadrupole couplings' sizes was 8%, and 58 of 71 centres had the point group of their source's model. Signs weren't checked, and many of the measured values were read from abstracts or from others' tables. Another 8 measured centres have no finished calculation.", "known_error": "In tests in HSE06 on a few centres, the largest coupling of the atom with the most spin changed by up to 7% in a cell twice as large (5 centres, in SiC, AlN, Si₃N₄ and HfO₂), by up to 3% with a higher cutoff and finer grids (9 centres), and by under 1% when relaxed further (10). In the first two of those tests, weaker couplings changed by up to 11% and 6%. All of those were at the Γ point. For five more centres in smaller cells of InGaZnO₄, In₂O₃ and ZnO, three of them at a mean-value point, the higher cutoff and finer grids changed none by over 4%. In narrower gaps the spin reaches further, and the errors are larger: for Se⁺ in Si, in PBEsol, 512 sites on a mesh changed the nearest Si's coupling by about 20%, and a weaker one by over a factor of two. Each PAW file was tested on a few small radicals or free ions, against all-electron X2C in PySCF in the same functional, with the coupling's operator by our own code. Each isotope below has VASP's error in a for the worst test with s-like spin, and for the worst with pure p or d spin, whose a comes from polarisation alone, where there was such a test. Those errors are percentages of the all-electron HSE06 value, and a positive one lies on the side away from zero. With p or d spin, much of r²SCAN's and PBEsol's difference from HSE06 in a is this error in the core's treatment, so b and the atoms' spins compare the functionals more fairly. The field gradients weren't tested in that way. Quadrupole couplings of B, Zn, Ga, Ge and In may be somewhat off. Searching 47 defects again, with three times the random moves, found a state that was over 0.1 eV lower at 5 of their 154 stable charges (3%), all in oxides.", "definitions": "Couplings are for H = S·A·I, with the state's whole spin S, and include the sign of the isotope's magnetic moment. The isotropic part a is the contact term. The axial part b is half of the dipolar principal value of largest size, so an axial tensor has a + 2b along its axis and a − b across it. At g = 2, 28.0 MHz splits a line by 1 mT. Vzz is the electric field gradient's principal value of largest size, and η is |Vxx − Vyy|/|Vzz|. In the methods other than HSE06, b and Vzz are from the principal values whose axes lie nearest to HSE06's. An atom's spin is the net spin, in electrons, of all the space that is nearer to it than to any other atom, so a vacancy's is shared among its neighbours. The parts by angular momentum are those within its PAW sphere, which misses much of a diffuse orbital and can take in some of a neighbour's. Places are in Å from the defect's middle. They and the axes are in the Cartesian frame of the primitive cell below. A small v is a vacancy.", "notes": ["The search's lowest state has opposed spins, whose couplings one determinant can't give, so the state with those spins parallel is given by our choice.", "Another state, with Sz = 1/2, was relaxed too, and in HSE06 lies 0.22 eV below this one, so this isn't HSE06's ground state. That one has opposed spins, and so is a mixture of spin states, whose own energies usually lie further apart."], "structure_in_HSE06": {"in_words": "One F lies 0.42 Å from a 4-fold site of C, with 1 C at 1.35 Å.", "atoms_as_element_x_y_z_spin": ["F 0.00 0.00 0.00 0.20", "C 0.78 0.78 0.78 0.03", "C -1.31 0.80 -1.31 0.70", "C 0.81 -1.31 -1.31 0.70", "C -1.31 -1.31 0.81 0.70"]}, "spin_on_all_atoms_by_element": {"HSE06": {"C": 2.81, "F": 0.2}, "DD-PBE0": {"C": 2.8, "F": 0.2}, "r²SCAN": {"C": 2.81, "F": 0.19}, "PBEsol": {"C": 2.8, "F": 0.2}}, "isotopes": {"¹⁹F": {"I": "1/2", "γ/2π_MHz/T": 40.078, "natural_abundance_percent": 100.0, "tests_on_radicals": {"with s-like spin": {"all_electron_a_in_HSE06_MHz": 999, "VASP's_error_percent": {"HSE06": -1, "r²SCAN": 7, "PBEsol": 0}}, "with pure p spin": {"all_electron_a_in_HSE06_MHz": 153, "VASP's_error_percent": {"HSE06": 32, "r²SCAN": 205, "PBEsol": 59}}, "VASP's_error_in_b_in_HSE06_percent": 1}}, "¹³C": {"I": "1/2", "γ/2π_MHz/T": 10.708, "natural_abundance_percent": 1.07, "tests_on_radicals": {"with s-like spin": {"all_electron_a_in_HSE06_MHz": 288, "VASP's_error_percent": {"HSE06": 1, "r²SCAN": 9, "PBEsol": 5}}, "with pure p spin": {"all_electron_a_in_HSE06_MHz": 83.2, "VASP's_error_percent": {"HSE06": 5, "r²SCAN": 40, "PBEsol": 19}}, "VASP's_error_in_b_in_HSE06_percent": 3}}}, "about_the_shells": "No symmetry was imposed on the runs. The approximate point group has those of the crystal's operations that keep the nearby atoms within 0.07 Å (0.2 Å in a flexible network, if its bonds match), and the main spins and their couplings within 15%, in HSE06 or on a mesh if one was run. Spins and tensors are averaged over it, since the supercell and its k-point often have less symmetry than the defect. Where they split like nuclei by more than that, the group found is too low. A shell is the nuclei of one element that lie about as far from the defect's middle and whose principal values match within about 5% of the largest, by symmetry or by chance. Its values are their mean, and its place, neighbours and axis are those of one of them. Only the defect's own atoms, those with the most spin and the most strongly coupled are given, and none that lies nearly as close to the defect's image in the next cell. The values are for one frozen structure, whose spin can be gathered on fewer atoms than ESR finds. A real centre that hops or tunnels between like distortions shows their average, and one on another of the host's sites may differ.", "approximate_point_group": "C3v", "shells": [{"nucleus": "¹⁹F", "count": 1, "role": "the defect's own", "place_Å": "0.00 0.00 0.00", "from_the_nearest_atom_with_the_most_spin_Å": 2.02, "neighbours": "1 C at 1.35 Å", "spin_on_each_atom": {"HSE06": 0.196, "DD-PBE0": 0.198, "r²SCAN": 0.191, "PBEsol": 0.204}, "spin_in_its_sphere_in_HSE06": {"s": 0.028, "p": 0.105}, "isotropic_a_MHz": {"HSE06": 969, "DD-PBE0": 966, "r²SCAN": 983, "PBEsol": 962}, "core's_part_of_a_in_HSE06_MHz": -44.8, "axial_b_MHz": {"HSE06": -30.1, "DD-PBE0": -30.7, "r²SCAN": -30.5, "PBEsol": -31.9}, "principal_values_in_HSE06_MHz": [999, 999, 909], "axis_of_b_in_HSE06": "0.58 0.58 0.58"}, {"nucleus": "¹³C", "count": 3, "role": "the one with the most spin in HSE06", "place_Å": "-1.31 0.81 -1.31", "neighbours": "3 C at 1.47 to 1.48 Å", "spin_on_each_atom": {"HSE06": 0.704, "DD-PBE0": 0.692, "r²SCAN": 0.706, "PBEsol": 0.644}, "spin_in_its_sphere_in_HSE06": {"s": 0.038, "p": 0.451}, "isotropic_a_MHz": {"HSE06": 54.0, "DD-PBE0": 50.3, "r²SCAN": 71.0, "PBEsol": 40.1}, "core's_part_of_a_in_HSE06_MHz": -32.9, "axial_b_MHz": {"HSE06": 27.8, "DD-PBE0": 27.6, "r²SCAN": 28.6, "PBEsol": 25.6}, "principal_values_in_HSE06_MHz": [110, 26.3, 26.0], "axis_of_b_in_HSE06": "0.58 -0.57 0.58"}, {"nucleus": "¹³C", "count": 3, "place_Å": "-2.94 0.65 -2.94", "from_the_nearest_atom_with_the_most_spin_Å": 2.31, "neighbours": "4 C at 1.53 to 1.55 Å", "spin_on_each_atom": {"HSE06": 0.046, "DD-PBE0": 0.046, "r²SCAN": 0.047, "PBEsol": 0.047}, "spin_in_its_sphere_in_HSE06": {"s": 0.007, "p": 0.025}, "isotropic_a_MHz": {"HSE06": 17.1, "DD-PBE0": 16.8, "r²SCAN": 18.4, "PBEsol": 16.2}, "core's_part_of_a_in_HSE06_MHz": -1.48, "axial_b_MHz": {"HSE06": 1.87, "DD-PBE0": 1.87, "r²SCAN": 1.93, "PBEsol": 1.85}, "principal_values_in_HSE06_MHz": [20.8, 15.2, 15.2], "axis_of_b_in_HSE06": "0.60 -0.52 0.60"}, {"nucleus": "¹³C", "count": 6, "place_Å": "-1.13 2.45 -2.93", "from_the_nearest_atom_with_the_most_spin_Å": 2.32, "neighbours": "4 C at 1.53 to 1.55 Å", "spin_on_each_atom": {"HSE06": 0.036, "DD-PBE0": 0.036, "r²SCAN": 0.037, "PBEsol": 0.037}, "spin_in_its_sphere_in_HSE06": {"s": 0.006, "p": 0.02}, "isotropic_a_MHz": {"HSE06": 13.1, "DD-PBE0": 12.8, "r²SCAN": 14.1, "PBEsol": 12.2}, "core's_part_of_a_in_HSE06_MHz": -1.17, "axial_b_MHz": {"HSE06": 1.49, "DD-PBE0": 1.49, "r²SCAN": 1.53, "PBEsol": 1.46}, "principal_values_in_HSE06_MHz": [16.0, 11.7, 11.5], "axis_of_b_in_HSE06": "-0.49 0.62 -0.61"}, {"nucleus": "¹³C", "count": 3, "place_Å": "-2.04 -0.24 -2.04", "from_the_nearest_atom_with_the_most_spin_Å": 1.47, "neighbours": "4 C at 1.47 to 1.55 Å", "spin_on_each_atom": {"HSE06": -0.002, "DD-PBE0": 0.0, "r²SCAN": -0.007, "PBEsol": 0.008}, "spin_in_its_sphere_in_HSE06": {"s": -0.005, "p": -0.02}, "isotropic_a_MHz": {"HSE06": -10.8, "DD-PBE0": -10.0, "r²SCAN": -11.0, "PBEsol": -8.09}, "core's_part_of_a_in_HSE06_MHz": 1.19, "axial_b_MHz": {"HSE06": 0.51, "DD-PBE0": 0.54, "r²SCAN": 0.52, "PBEsol": 0.62}, "principal_values_in_HSE06_MHz": [-11.6, -10.9, -9.76], "axis_of_b_in_HSE06": "0.68 0.26 0.68"}, {"nucleus": "¹³C", "count": 6, "place_Å": "-2.04 1.55 -0.26", "from_the_nearest_atom_with_the_most_spin_Å": 1.48, "neighbours": "4 C at 1.48 to 1.56 Å", "spin_on_each_atom": {"HSE06": -0.006, "DD-PBE0": -0.004, "r²SCAN": -0.01, "PBEsol": 0.003}, "spin_in_its_sphere_in_HSE06": {"s": -0.005, "p": -0.019}, "isotropic_a_MHz": {"HSE06": -9.84, "DD-PBE0": -9.09, "r²SCAN": -9.95, "PBEsol": -7.15}, "core's_part_of_a_in_HSE06_MHz": 1.17, "axial_b_MHz": {"HSE06": 0.49, "DD-PBE0": 0.52, "r²SCAN": 0.5, "PBEsol": 0.58}, "principal_values_in_HSE06_MHz": [-10.7, -10.0, -8.86], "axis_of_b_in_HSE06": "-0.58 0.76 0.28"}, {"nucleus": "¹³C", "count": 3, "place_Å": "-1.13 -1.13 -2.91", "from_the_nearest_atom_with_the_most_spin_Å": 2.52, "neighbours": "4 C at 1.54 to 1.55 Å", "spin_on_each_atom": {"HSE06": 0.021, "DD-PBE0": 0.021, "r²SCAN": 0.022, "PBEsol": 0.02}, "spin_in_its_sphere_in_HSE06": {"s": 0.003, "p": 0.013}, "isotropic_a_MHz": {"HSE06": 7.59, "DD-PBE0": 7.48, "r²SCAN": 8.49, "PBEsol": 7.27}, "core's_part_of_a_in_HSE06_MHz": -0.75, "axial_b_MHz": {"HSE06": -0.48, "DD-PBE0": -0.48, "r²SCAN": -0.48, "PBEsol": -0.45}, "principal_values_in_HSE06_MHz": [8.41, 7.74, 6.62], "axis_of_b_in_HSE06": "0.70 0.70 -0.18"}, {"nucleus": "¹³C", "count": 3, "place_Å": "-2.91 0.64 0.64", "from_the_nearest_atom_with_the_most_spin_Å": 2.53, "neighbours": "4 C at 1.54 to 1.55 Å", "spin_on_each_atom": {"HSE06": 0.018, "DD-PBE0": 0.018, "r²SCAN": 0.019, "PBEsol": 0.017}, "spin_in_its_sphere_in_HSE06": {"s": 0.002, "p": 0.011}, "isotropic_a_MHz": {"HSE06": 4.95, "DD-PBE0": 4.74, "r²SCAN": 5.56, "PBEsol": 4.03}, "core's_part_of_a_in_HSE06_MHz": -0.72, "axial_b_MHz": {"HSE06": -0.41, "DD-PBE0": -0.4, "r²SCAN": -0.4, "PBEsol": -0.37}, "principal_values_in_HSE06_MHz": [5.49, 5.23, 4.13], "axis_of_b_in_HSE06": "0.30 0.67 0.67"}], "zero_field_splitting": {"about": "It's for H = D(Sz² − S(S+1)/3) + E(Sx² − Sy²), and has only the electrons' magnetic dipole interaction, in one spin-polarised determinant. That leaves out spin–orbit coupling, which matters beside heavier atoms, or where two spins share one atom or a diatomic. It isn't corrected for spin contamination, which can change it by tens of per cent. A D or an E under about 150 MHz can be wholly the supercell's, and where E is near D/3, D's sign means little. Unless symmetry makes it zero, a small E beside a large D is rough, and is given only as a bound. It missed its check against 8 measured centres in diamond, SiC and h-BN: HSE06's median error in D's size was 42%, with 6 too large, and PBEsol's was 23%.", "D_MHz": {"HSE06": 2303, "DD-PBE0": 2210, "r²SCAN": 2366, "PBEsol": 1933}, "size_of_E_MHz": {"HSE06": 0, "DD-PBE0": 0, "r²SCAN": 0, "PBEsol": 0}, "axis_in_HSE06": "0.58 0.58 0.58"}, "agreement_between_methods": {"about": "Each is against HSE06. The overlap is 1 − Σ|s − s′|/Σ(|s| + |s′|) over all atoms, and is 1 where their spins are the same. The counts and the mean are over the shells above that have a principal value of 5 MHz or more in HSE06, and the mean is of the changes' sizes, in the principal value whose axis lies nearest to that of HSE06's largest.", "DD-PBE0": {"overlap_of_the_atoms'_spins": 0.99, "shells_with_the_same_sign_of_a": "8 of 8", "same_strongest_shell": true, "mean_change_in_the_largest_principal_value_percent": 3}, "r²SCAN": {"overlap_of_the_atoms'_spins": 0.98, "shells_with_the_same_sign_of_a": "8 of 8", "same_strongest_shell": true, "mean_change_in_the_largest_principal_value_percent": 7}, "PBEsol": {"overlap_of_the_atoms'_spins": 0.94, "shells_with_the_same_sign_of_a": "8 of 8", "same_strongest_shell": true, "mean_change_in_the_largest_principal_value_percent": 12}}, "host_crystal": {"space_group": "Fd-3m", "primitive_cell_Å": ["0.0000 1.7799 -1.7799", "-1.7799 -1.7799 0.0000", "0.0000 1.7799 1.7799"], "supercell_matrix": [[-3, 0, 3], [-3, 0, -3], [-3, -6, -3]], "nearest_image_Å": 10.7}, "run_times": ["a rough start in PBEsol or PBEsol+U, an HSE06 relaxation, and the couplings in HSE06 and then in the three other methods, in VASP (216 atoms): 3,689 s on 16 vCPUs (AMD EPYC).", "a rough start in PBEsol or PBEsol+U and an HSE06 relaxation of the other state, in VASP (216 atoms): 960 s on 16 vCPUs (Intel Xeon)."]}